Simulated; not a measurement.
{"formula": "HgCd2Se2S", "space_group": "Cmc2_1", "property": "Pockels effect", "method": {"name": "r²SCAN perturbation theory for χ⁽²⁾, the Raman tensors and the Born charges, and r²SCAN+rVV10 finite displacements for the vibrations at Γ, in a clamped cell at 0 K and at low optical frequency", "program": "The DFT code, with our own scripts for combining those by Veithen, Gonze and Ghosez's formula", "known_error": "The error of these figures isn't known, since our tests against measurement counted no such run."}, "notes": ["The values leave out spin–orbit coupling.", "The remaining notes are on the crystal's structure and ground state.", "Without spin–orbit coupling, a narrow gap in r²SCAN+rVV10 of a compound of Sb, Te, Hg or Tl can be too wide as well as too narrow."], "caution": "Some of these results are doubtful; see the notes after them.", "values": {"largest_r_pm_per_V": null, "largest_n3r_pm_per_V": null, "largest_n3r_over_the_permittivity_along_the_field_pm_per_V": null}, "structure": {"cell": {"a": 12.792, "b": 7.381, "c": 6.971}, "sites": [["Hg", "4a", 0, 0.1589, 0], ["Cd", "8b", 0.162, 0.328, 0.4823], ["Se", "8b", 0.166, 0.3331, 0.8616], ["S", "4a", 0, 0.1644, 0.3664]], "relaxed_in": "r²SCAN+rVV10", "starting_structure": "a calculated one from the Alexandria database"}, "ground_state": {"method": "r²SCAN+rVV10", "program": "dft", "energy_above_hull_meV_per_atom": 29, "magnetic_order": "none"}, "notes_on_the_results": {"notes": ["This run failed a check, so its figures are only in these notes, as calculated, and aren't given as values. In r²SCAN+rVV10 the least direct gap is only 0.66 eV, under our limit of 0.7 eV, below which a response of third order depends strongly on the gap, and may not be converged.", "The electrons' response keeps r²SCAN's own gap, which is about 0.7 eV on its k-mesh, though a mesh can miss the band edges. The cell is clamped, as above its acoustic resonances, so the part that a piezoelectric strain adds is left out.", "r in pm/V, with its electrons' and its ions' parts in brackets, and x, y and z along a, b and c: r₃₃ = −7.50 (−4.46, −3.04), r₂₃ = +3.48 (+1.84, +1.63), r₅₁ = +3.23 (+1.71, +1.52), r₄₂ = +2.90 (+1.81, +1.08), r₁₃ = +2.60 (+1.74, +0.85), and symmetry gives the rest.", "The largest coefficient for any polarisation of the light and direction of the field is 7.50 pm/V, for light polarised along c and a field along c. The clamped permittivity along that field is 12.7.", "Of that coefficient, taken as positive, the electrons give +4.46 pm/V and the ions +3.04. The ions' largest parts come from the vibrations at 159 cm⁻¹ (+1.20 pm/V, with its kinetic energy 74% on Se and 20% on Cd), 38 cm⁻¹ (+0.97 pm/V, with 52% on Hg, 31% on Cd and 15% on Se) and 170 cm⁻¹ (+0.38 pm/V, with 65% on Se and 29% on Cd).", "The electrons' refractive index n at low frequency is 2.685 for light polarised along a, 2.692 along b and 2.715 along c. A field E changes the refractive index n by −n³rE/2.", "The product n³r reaches 150 pm/V, for about the same light and field as r.", "The ratio of n³r to the clamped permittivity along the field reaches 11.8 pm/V, for about the same light and field as r."]}, "run_times": {"this_property": ["r²SCAN DFPT Raman tensors and χ⁽²⁾ with their ground state (12 atoms, 36 k-points, 6×6×6 k-mesh for the density and further k-points of its own for the field's response): 26 min on 16 vCPUs (Intel Xeon).", "r²SCAN+rVV10 finite-difference Γ-point phonons with their ground state (12 atoms, 120 k-points): 6.3 min on 16 vCPUs (AMD EPYC).", "r²SCAN DFPT permittivity and Born charges with their ground state (12 atoms, 120 k-points, further k-points of its own for the field's response): 2.1 min on 16 vCPUs (AMD EPYC).", "Together these used 9.2 vCPU-hours."]}}